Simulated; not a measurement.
{"formula": "AgCd2GaS4", "space_group": "Pmn2_1", "property": "phonon spectrum", "method": {"name": "harmonic phonons by finite displacements in r²SCAN", "program": "The DFT code for the forces and phonopy 4.13 for the interpolation, with our own scripts for the force constants and sums", "known_error": "In our tests of r²SCAN on insulators without moments, the highest optical frequency at Γ, without any longitudinal shift, was typically 1.3% from the measured one (91 crystals) and the entropy at 298 K 1.2% (62), with nine in ten within about 6 and 4%, but one soft polar mode was 30% too low."}, "notes": ["The force constants are from frozen waves at 8 distinct wavevectors, on a superlattice that is at least 13 Å across.", "The LO–TO splitting is from Born charges and ε∞ found by perturbation theory with r²SCAN.", "The optical frequencies at Γ are without the shift of the longitudinal modes.", "The sums over the modes are given whether or not the crystal survives to each temperature, and leave out anharmonicity and thermal expansion.", "An instability between the calculated wavevectors could be missed, as could a weak one to a uniform strain.", "The Debye temperature is that of a Debye spectrum with the same mean frequency, and can lie far from the usual one, which rests on the sound waves.", "The dispersion's lines are in the reciprocal axes of the conventional cell, and run from Γ up to the wave that doubles the primitive cell. A point with * is interpolated, which is least sure for the lowest branches, and can make a real mode imaginary. At ζ = 0 the longitudinal modes have their shift for that direction.", "Wavevectors q are in the reciprocal axes of the conventional cell.", "The remaining notes are on the crystal's structure and ground state.", "r²SCAN puts Cu's and Ag's filled d levels too high, so such a compound's gap is typically 0.6 to 1.1 eV too narrow, and can close."], "values": {"has_imaginary_modes": false, "highest_frequency_cm-1": 368, "optical_frequencies_at_gamma_cm-1": [36, 40, 41, 42, 50, 56, 61, 61, 63, 68, 75, 77, 84, 89, 112, 126, 130, 145, 149, 156, 157, 213, 218, 219, 233, 237, 238, 245, 246, 248, 263, 268, 270, 275, 276, 295, 308, 332, 338, 339, 341, 342, 344, 348, 348], "highest_longitudinal_frequency_at_gamma_cm-1": 368, "frequencies_at_zone_boundary_cm-1": {"q = (0, 1/2, 0)": [33, 34, 38, 39, 42, 43, 45, 46, 49, 56, 56, 69, 73, 80, 81, 82, 92, 100, 131, 139, 140, 148, 152, 153, 216, 220, 225, 226, 240, 241, 243, 250, 257, 261, 268, 276, 277, 286, 295, 299, 336, 338, 339, 342, 342, 345, 352, 363], "q = (1/2, 0, 0)": [35, 35, 36, 36, 44, 44, 53, 53, 63, 63, 75, 75, 76, 76, 77, 77, 88, 88, 129, 129, 147, 147, 152, 152, 215, 215, 229, 229, 237, 237, 245, 245, 263, 263, 268, 268, 288, 288, 304, 304, 331, 331, 341, 341, 347, 347, 358, 358], "q = (0, 0, 1/2)": [35, 35, 35, 35, 42, 42, 43, 43, 51, 51, 57, 57, 77, 77, 77, 77, 103, 103, 136, 136, 149, 149, 159, 159, 216, 216, 231, 231, 231, 231, 254, 254, 257, 257, 270, 270, 282, 282, 299, 299, 338, 338, 339, 339, 343, 343, 357, 357], "q = (0, 1/2, 1/2)": [38, 38, 43, 43, 45, 45, 46, 46, 50, 50, 65, 65, 65, 65, 74, 74, 114, 114, 138, 138, 143, 143, 157, 157, 219, 219, 230, 230, 235, 235, 253, 253, 258, 258, 272, 272, 284, 284, 293, 293, 336, 336, 339, 339, 348, 348, 354, 354], "q = (1/2, 0, 1/2)": [39, 39, 41, 41, 46, 46, 50, 50, 53, 53, 66, 66, 75, 75, 80, 80, 105, 105, 130, 130, 147, 147, 157, 157, 218, 218, 224, 224, 238, 238, 249, 249, 262, 262, 272, 272, 291, 291, 293, 293, 331, 331, 341, 341, 350, 350, 354, 354], "q = (1/2, 1/2, 1/2)": [40, 40, 44, 44, 47, 47, 54, 54, 58, 58, 66, 66, 70, 70, 72, 72, 115, 115, 139, 139, 146, 146, 149, 149, 218, 218, 223, 223, 243, 243, 249, 249, 262, 262, 277, 277, 285, 285, 291, 291, 335, 335, 341, 341, 349, 349, 353, 353], "q = (1/2, 1/2, 0)": [41, 41, 45, 45, 47, 47, 48, 48, 54, 54, 67, 67, 79, 79, 81, 81, 100, 100, 130, 130, 142, 142, 152, 152, 213, 213, 234, 234, 237, 237, 240, 240, 265, 265, 273, 273, 286, 286, 293, 293, 337, 337, 340, 340, 344, 344, 358, 358]}, "dispersion_cm-1": {"(ζ, 0, 0)": {"ζ = 0": [0, 0, 0, 36, 40, 41, 42, 50, 55, 61, 61, 63, 68, 75, 77, 84, 89, 112, 126, 135, 145, 149, 156, 157, 213, 218, 219, 233, 238, 238, 245, 246, 248, 267, 270, 275, 276, 289, 301, 308, 332, 339, 341, 342, 344, 348, 348, 358], "ζ = 1/4*": [19, 19, 40, 41, 41, 47, 47, 51, 54, 59, 63, 65, 72, 76, 80, 85, 86, 103, 126, 133, 145, 148, 154, 155, 214, 216, 224, 232, 238, 238, 245, 246, 254, 266, 269, 271, 282, 290, 301, 307, 331, 334, 340, 343, 347, 348, 351, 359], "ζ = 1/2": [35, 35, 36, 36, 44, 44, 53, 53, 63, 63, 75, 75, 76, 76, 77, 77, 88, 88, 129, 129, 147, 147, 152, 152, 215, 215, 229, 229, 237, 237, 245, 245, 263, 263, 268, 268, 288, 288, 304, 304, 331, 331, 341, 341, 347, 347, 358, 358]}, "(0, ζ, 0)": {"ζ = 0": [0, 0, 0, 36, 40, 41, 42, 50, 55, 61, 61, 63, 68, 75, 77, 84, 89, 112, 126, 130, 145, 152, 156, 157, 213, 219, 230, 233, 237, 244, 246, 248, 250, 263, 268, 270, 276, 285, 295, 308, 332, 338, 339, 341, 342, 348, 348, 367], "ζ = 1/4*": [21, 21, 36, 40, 44, 44, 45, 50, 53, 56, 60, 62, 72, 72, 76, 82, 87, 111, 128, 135, 144, 149, 152, 157, 215, 221, 224, 232, 238, 243, 245, 250, 252, 264, 266, 274, 277, 285, 294, 304, 334, 338, 340, 341, 341, 346, 350, 365], "ζ = 1/2": [33, 34, 38, 39, 42, 43, 45, 46, 49, 56, 56, 69, 73, 80, 81, 82, 92, 100, 131, 139, 140, 148, 152, 153, 216, 220, 225, 226, 240, 241, 243, 250, 257, 261, 268, 276, 277, 286, 295, 299, 336, 338, 339, 342, 342, 345, 352, 363]}, "(0, 0, ζ)": {"ζ = 0": [0, 0, 0, 36, 40, 41, 42, 50, 56, 61, 61, 63, 68, 75, 77, 84, 89, 112, 126, 130, 149, 149, 156, 157, 215, 218, 219, 237, 238, 240, 245, 248, 253, 263, 268, 275, 276, 291, 295, 308, 334, 338, 340, 341, 342, 344, 348, 368], "ζ = 1/4*": [21, 22, 36, 39, 42, 44, 46, 49, 51, 56, 58, 60, 68, 75, 77, 80, 85, 114, 131, 133, 149, 151, 155, 158, 214, 218, 223, 233, 236, 236, 250, 251, 255, 262, 268, 274, 277, 288, 296, 305, 335, 338, 340, 340, 341, 343, 351, 364], "ζ = 1/2": [35, 35, 35, 35, 42, 42, 43, 43, 51, 51, 57, 57, 77, 77, 77, 77, 103, 103, 136, 136, 149, 149, 159, 159, 216, 216, 231, 231, 231, 231, 254, 254, 257, 257, 270, 270, 282, 282, 299, 299, 338, 338, 339, 339, 343, 343, 357, 357]}}, "density_of_states": {"bin_width_cm-1": 20, "percent_of_modes": [0, 5, 16, 11, 3, 2, 4, 8, 0, 0, 4, 8, 6, 7, 7, 1, 5, 11, 1]}, "mean_frequency_cm-1": 183, "mean_frequency_by_element_cm-1": {"Ag": 67, "Cd": 98, "Ga": 182, "S": 255}, "debye_temperature_of_the_mean_frequency_K": 351, "widest_gap_cm-1": 54, "branch_groups": [{"branches": 18, "range_cm-1": [0, 115], "kinetic_energy_percent": {"Cd": 51, "Ag": 29, "S": 12}}, {"branches": 6, "range_cm-1": [126, 159], "kinetic_energy_percent": {"Ga": 44, "Cd": 24, "S": 22, "Ag": 10}}, {"branches": 16, "range_cm-1": [213, 308], "kinetic_energy_percent": {"S": 87}}, {"branches": 8, "range_cm-1": [330, 368], "kinetic_energy_percent": {"S": 81, "Ga": 18}}], "zero_point_energy_meV_per_atom": 34.1, "vibrational_free_energy_meV_per_atom": {"50 K": 33, "100 K": 27, "200 K": 6, "298 K": -26, "600 K": -166, "1000 K": -410}, "vibrational_entropy_J_per_K_mol_atoms": {"50 K": 6.3, "100 K": 14.2, "200 K": 26.7, "298 K": 35.5, "600 K": 52.1, "1000 K": 64.7}, "isochoric_heat_capacity_J_per_K_mol_atoms": {"50 K": 8.5, "100 K": 14.7, "200 K": 20.9, "298 K": 22.9, "600 K": 24.4, "1000 K": 24.7}, "isochoric_specific_heat_at_298_K_J_per_g_K": 0.346, "mean_on_site_force_constant_N_per_m": {"Ag": 42, "Cd": 94, "Ga": 180, "S": 136}, "rms_displacement_along_one_axis_at_298_K_Å": {"Ag": 0.171, "Cd": 0.134, "Ga": 0.108, "S": 0.117}, "rms_displacement_along_one_axis_at_0_K_Å": {"Ag": 0.055, "Cd": 0.047, "Ga": 0.044, "S": 0.053}, "rms_displacement_by_axis_at_298_K_Å": {"Ag": {"a": 0.173, "b": 0.178, "c": 0.163}, "Cd": {"a": 0.129, "b": 0.135, "c": 0.136}, "Ga": {"a": 0.108, "b": 0.107, "c": 0.109}, "S": {"a": 0.115, "b": 0.12, "c": 0.117}}}, "structure": {"cell": {"a": 8.178, "b": 6.926, "c": 6.631}, "sites": [["Ag", "2a", 0, 0.1596, 0], ["Cd", "4b", 0.2472, 0.3239, 0.496], ["Ga", "2a", 0, 0.8228, 0.4998], ["S", "2a", 0, 0.1338, 0.6146], ["S", "2a", 0, 0.8201, 0.1557], ["S", "4b", 0.2324, 0.6749, 0.6125]], "relaxed_in": "r²SCAN", "starting_structure": "a measured one from the Crystallography Open Database"}, "ground_state": {"method": "r²SCAN", "program": "dft", "energy_above_hull_meV_per_atom": 0, "magnetic_order": "none"}, "notes_on_the_results": {"notes": ["The zone's boundary is listed only where a wave doubles the cell. The softest mode there has 48% of its kinetic energy on Ag, 23% on Cd, 18% on S and 11% on Ga, and moves the atoms mostly along a. Ag moves furthest."]}, "run_times": {"this_property": ["r²SCAN single point (16 atoms, 64 k-points): 42 s on 4 vCPUs (AMD EPYC).", "r²SCAN single point, 118 runs: from 11 s (16 atoms, 64 k-points) to 36 s (32 atoms, 32 k-points) on 16 vCPUs (AMD EPYC), summing to 52 min.", "r²SCAN DFPT permittivity and Born charges with their ground state (16 atoms, 48 k-points, 180-point k-mesh for the density and further k-points of its own for the field's response): 4.9 min on 16 vCPUs (Intel Xeon).", "phonopy, phonon spectrum and thermal properties from given force constants (16 atoms): 3 s on 4 vCPUs (AMD EPYC).", "phonopy, phonon density of states from given force constants (16 atoms): 2 s on 4 vCPUs (AMD EPYC).", "phonopy, phonon dispersion from given force constants (16 atoms): 1 s on 4 vCPUs (AMD EPYC).", "Together these used 15 vCPU-hours."]}}